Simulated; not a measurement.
{"formula": "Mn3CoSi4", "space_group": "R3", "property": "band gap", "method": {"name": "HSE06, without phonons or spin–orbit coupling", "program": "dft", "known_error": "In our tests HSE06 closed several narrow gaps, of up to 0.3 eV, and an optical one of 0.75 eV. A zero can also be false where the real crystal has a lower symmetry."}, "notes": ["The remaining notes are on the crystal's structure and ground state.", "r²SCAN puts the magnetic metals Cr, Fe and Co too low in energy beside many of their compounds, so one that has been made can seem unstable, most of all where that element is among its competing phases.", "r²SCAN can give a metal moments that are too large, or that the real one lacks, and can choose the wrong order."], "values": {"band_gap_eV": 0.0}, "structure": {"cell": {"a": 6.394, "c": 7.79}, "sites": [["Mn", "9b", 0.0203, 0.7655, 0], ["Co", "3a", 0, 0, 0.5198], ["Si", "3a", 0, 0, 0.2305], ["Si", "9b", 0.1072, 0.3973, 0.4305]], "relaxed_in": "r²SCAN", "starting_structure": "a calculated one from the Open Quantum Materials Database"}, "ground_state": {"method": "r²SCAN", "program": "dft", "energy_above_hull_meV_per_atom": 44, "band_gap_eV": 0.0, "magnetic_order": "ferromagnetic"}, "notes_on_the_results": {"notes": ["Neither spin has a gap at the Fermi level in HSE06.", "HSE06's result is from a start with a U on the d or f orbitals (but none in the result), which ends 106 meV per atom below the usual start, with no atom moved."]}, "run_times": {"this_property": ["HSE06 single point with band energies, 2 runs (8 atoms, 6×6×6 k-mesh, bands at 7 k-points, spin-polarised): 5.3 to 5.8 min each on 16 vCPUs.", "HSE06 single point (8 atoms, 6×6×6 k-mesh, spin-polarised): 2.1 min on 16 vCPUs (AMD EPYC).", "Together these used 3.5 vCPU-hours."]}}